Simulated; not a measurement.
{"formula": "Sr8Co3N8", "space_group": "C2/m", "property": "magnetic ground state among collinear orders", "method": {"name": "r²SCAN", "program": "dft", "known_error": "On insulators without a U in our tests, it told rightly whether a magnet has a net moment or is an antiferromagnet in 124 of 135, missed measured ordered moments by 0.4 μB on average, and gave an order to 9 of 22 that really have none. Its competing phases and elements may have used any of our builds. Put on one zero, their energies agreed within 0.13 meV per atom in nine of ten, but about one magnetic run in fifty ended in another state."}, "notes": ["The moments are spins alone, and a site's is that within a sphere whose radius is about 0.4 of its atom's shortest bond.", "A label such as Co1 counts that element's sites, in the structure's order."], "caution": "Some of these results are doubtful; see the notes after them.", "values": {"magnetic_order": "antiferromagnetic", "kind_of_order_is_decided_in_this_method": true, "net_moment_μB_per_formula_unit": 0.0, "site_moments_μB": {"Co1": [1.96, -1.96], "Co2": [2.12, -2.12], "N1": [0.23, -0.23], "N2": [0.27, -0.27], "N3": [0.28, -0.28], "N4": [0.24, -0.24]}, "list_of_orders": [{"order": "the ground state's order (spins opposed in half of the Co2–Co2 pairs at 5.09 Å, half at 5.12 Å, none of the Co1–Co2 pairs at 5.64 Å and none of the Co2–Co2 pairs at 6.83 Å)", "energy_meV_per_magnetic_atom": -23}, {"order": "spins opposed in half of the Co2–Co2 pairs at 5.09 Å, half at 5.12 Å, all of the Co1–Co2 pairs at 5.64 Å and none of the Co2–Co2 pairs at 6.83 Å", "energy_meV_per_magnetic_atom": -19.4}, {"order": "spins opposed in half of the Co2–Co2 pairs at 5.09 Å, half at 5.12 Å, all of the Co1–Co2 pairs at 5.64 Å and all of the Co2–Co2 pairs at 6.83 Å", "energy_meV_per_magnetic_atom": -12.1}, {"order": "parallel spins", "energy_meV_per_magnetic_atom": 0}, {"order": "spins opposed in all of the Co2–Co2 pairs at 5.09 Å, all at 5.12 Å, all of the Co1–Co2 pairs at 5.64 Å and none of the Co2–Co2 pairs at 6.83 Å", "energy_meV_per_magnetic_atom": 5.2}]}, "structure": {"cell": {"a": 18.733, "b": 5.272, "c": 7.509, "beta": 105.66}, "sites": [["Sr", "4i", 0.0958, 0, 0.4567], ["Sr", "4i", 0.171, 0, 0.9786], ["Sr", "4i", 0.2998, 0, 0.6847], ["Sr", "4i", 0.4668, 0, 0.2394], ["Co", "2a", 0, 0, 0], ["Co", "4i", 0.3124, 0, 0.2948], ["N", "4i", 0.0263, 0, 0.79], ["N", "4i", 0.221, 0, 0.3333], ["N", "4i", 0.3214, 0, 0.064], ["N", "4i", 0.3945, 0, 0.4917]], "relaxed_in": "r²SCAN", "starting_structure": "a calculated one from the Materials Project"}, "ground_state": {"method": "r²SCAN", "program": "dft", "energy_above_hull_meV_per_atom": 0}, "notes_on_the_results": {"notes": ["By their coarse meshes of k-points, the list's energies can be several meV off.", "Spins are opposed in half of the Co2–Co2 pairs at 5.08 Å and in half at 5.14 Å. The spins form alternating (1 1 −1) layers, 4.3 Å apart.", "This is the lowest state found from 14 collinear starts. The list's distances and energies, per Co, are from rougher runs with fewer k-points, on the structure relaxed from parallel spins. With the two compared states relaxed and with the full k-points, this state lies 27 meV per Co below parallel spins. The list leaves out further states, from −12.1 up.", "Calculated moments can open a gap as narrow as this crystal's in one that is really a metal, as r²SCAN's do in TaSe₂, though a real gap may also be wider."]}}